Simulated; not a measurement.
{"material": "amorphous La₀.₆Zr₀.₄O₁.₇ on SiGe₃", "family": "amorphous insulators on silicon, germanium and other cubic channels", "design": {"channel": "SiGe3", "host": "La", "guest": "Zr", "share": 0.4, "nitrogen": 0}, "what": "one periodic stack of amorphous La₀.₆Zr₀.₄O₁.₇ and SiGe₃(001), with two interfaces", "formula": "La24Zr16Ge64O84Si24", "method": "A stack is periodic, with two abrupt interfaces on SiGe₃(001), and has no native oxide, interlayer, hydrogen or fixed charge. The insulator has just enough extra anions to take the electrons of the faces' cut bonds. The channel is an unstrained, ordered cell of eight atoms, and not a random alloy. The insulator was melted and quenched between the faces by the learned potential PET-MAD, with every mass set to 25 u, under restraints that keep the channel whole, its back bonds free of anions, the anions apart and the film unpolarised. Then r²SCAN relaxed it for up to about eight steps at one k-point, with the channel's inner planes held, and lined up the two sides by the potentials at their atoms. The insulator's edges are medians over 6 cells of the glass alone, which PET-MAD quenched and r²SCAN relaxed. They are from PBE0 with 1/ε∞ of exact exchange, in one snapshot of PET-MAD's zero-point and 300 K vibrations. The channel's edges are HSE06's at r²SCAN's lattice, with the valence edge raised as spin–orbit coupling raises r²SCAN's. The code is our DFT code, but for the channel's lattice and spin–orbit shift and the glass's ε∞, which are VASP's.", "check_against_measurements": {"summary": "This method failed its check, against internal photoemission from one group on 12 channels and photoemission from seven groups on silicon. Between channels, a change in the insulator's conduction edge over the channel's valence edge was 0.68 eV off (root mean square), where 0.5 was allowed and predicting no change gives 0.70. A change of insulator was 0.69 eV off for electrons, against 0.64, and 0.87 for holes, against 0.92. Without silica, both were about twice as far off as predicting no change. Against internal photoemission, the conduction edges of insulators other than silica lay 0.5 eV too low on silicon, on average, and 0.5 eV too high on germanium. Barriers for holes were 0.7 eV too high on average, and Al₂O₃'s and HfO₂'s on silicon 0.9 to 2.3 eV too high. Nine of the alloy channels weren't compared, SiGe among them. The channel's gap, which the barrier for electrons subtracts, is unchecked, as are the density, the permittivity and the bonds.", "properties": {}}, "caveats": ["The potential feels no long-range field, and it sets where the ions near the interface end up, and so the interface's dipole. Melting eight pairs again in r²SCAN moved their mean barriers by up to 0.7 eV, and the standard errors leave that out.", "A stack has a gap if r²SCAN gives it over 0.3 eV at its one k-point. The others are averaged in, and the mean is unsound if they are the majority.", "By our own rule, a cell is partly crystallised if its cations' strongest Bragg peak is over half a perfect crystal's. Glassy ones have 0.15 to 0.4 of it, and some lie between.", "The hybrid's gaps of these glasses can miss those of real films by about 2 eV either way. Silica's is 9.9 eV against a measured 8.9 (Afanas'ev and Stesmans, 2000)."], "this_stack": {"electron_barrier_ev": 2.324, "hole_barrier_ev": 2.407, "r2scan_gap_at_one_k_point_ev": 0.961}, "mean_of_all_stacks": {"electron_barrier_ev": 2.551, "hole_barrier_ev": 2.181, "percent_with_a_gap": 100.0}, "partly_crystallised": false, "strongest_bragg_peak_of_the_cations": 0.266, "mean_atom_of_the_channel_faces": {"bonds_to_insulator_anions": 2.062, "bonds_to_insulator_cations": 0.0, "bonds_along_the_face": 0.0, "share_with_under_four_bonds": 0.0}, "largest_force_left_ev_angstrom": 0.227, "quench_ps": 14.1, "structure_from_learned_potential": {"lattice_angstrom": [[11.229, 0.0, 0.0], [0.0, 11.229, 0.0], [0.0, 0.0, 31.407]], "sites_fractional": [["Ge", 0.989, 0.9721, 0.4496], ["Ge", 0.2616, 0.2643, 0.4395], ["Ge", 0.022, 0.5214, 0.4665], ["Ge", 0.2222, 0.7385, 0.4504], ["Ge", 0.5118, 0.0383, 0.4457], ["Ge", 0.73, 0.2555, 0.4468], ["Ge", 0.4737, 0.4831, 0.4385], ["Ge", 0.7624, 0.7622, 0.4424], ["Ge", 0.3734, 0.1289, 0.3957], ["Ge", 0.3635, 0.6341, 0.4009], ["Ge", 0.8748, 0.1253, 0.4071], ["Ge", 0.8814, 0.6111, 0.405], ["Si", 0.1163, 0.3896, 0.4048], ["Si", 0.1183, 0.8688, 0.4006], ["Si", 0.6225, 0.3788, 0.3978], ["Si", 0.6248, 0.8881, 0.4037], ["Si", 0.2459, 0.994, 0.358], ["Si", 0.2439, 0.4993, 0.3583], ["Si", 0.7512, 0.0034, 0.3595], ["Si", 0.7515, 0.5008, 0.3579], ["Ge", 0.0019, 0.2535, 0.3609], ["Ge", 0.9954, 0.7438, 0.3576], ["Ge", 0.5032, 0.2526, 0.3544], ["Ge", 0.5027, 0.7566, 0.3596], ["Ge", 0.1264, 0.1236, 0.3128], ["Ge", 0.3736, 0.3764, 0.3128], ["Ge", 0.1264, 0.6236, 0.3128], ["Ge", 0.3736, 0.8764, 0.3128], ["Ge", 0.6264, 0.1236, 0.3128], ["Ge", 0.8736, 0.3764, 0.3128], ["Ge", 0.6264, 0.6236, 0.3128], ["Ge", 0.8736, 0.8764, 0.3128], ["Ge", 0.0014, 0.9986, 0.2671], ["Ge", 0.2486, 0.2514, 0.2671], ["Ge", 0.0014, 0.4986, 0.2671], ["Ge", 0.2486, 0.7514, 0.2671], ["Ge", 0.5014, 0.9986, 0.2671], ["Ge", 0.7486, 0.2514, 0.2671], ["Ge", 0.5014, 0.4986, 0.2671], ["Ge", 0.7486, 0.7514, 0.2671], ["Ge", 0.3736, 0.1236, 0.2225], ["Ge", 0.3736, 0.6236, 0.2225], ["Ge", 0.8736, 0.1236, 0.2225], ["Ge", 0.8736, 0.6236, 0.2225], ["Si", 0.1264, 0.3764, 0.2225], ["Si", 0.1264, 0.8764, 0.2225], ["Si", 0.6264, 0.3764, 0.2225], ["Si", 0.6264, 0.8764, 0.2225], ["Si", 0.2486, 0.9986, 0.1788], ["Si", 0.2486, 0.4986, 0.1788], ["Si", 0.7486, 0.9986, 0.1788], ["Si", 0.7486, 0.4986, 0.1788], ["Ge", 0.0014, 0.2514, 0.1788], ["Ge", 0.0014, 0.7514, 0.1788], ["Ge", 0.5014, 0.2514, 0.1788], ["Ge", 0.5014, 0.7514, 0.1788], ["Ge", 0.1264, 0.1236, 0.1341], ["Ge", 0.3736, 0.3764, 0.1341], ["Ge", 0.1264, 0.6236, 0.1341], ["Ge", 0.3736, 0.8764, 0.1341], ["Ge", 0.6264, 0.1236, 0.1341], ["Ge", 0.8736, 0.3764, 0.1341], ["Ge", 0.6264, 0.6236, 0.1341], ["Ge", 0.8736, 0.8764, 0.1341], ["Ge", 0.0129, 0.9891, 0.0872], ["Ge", 0.2512, 0.2505, 0.0876], ["Ge", 0.0049, 0.4962, 0.0871], ["Ge", 0.2518, 0.7499, 0.0857], ["Ge", 0.5062, 0.9951, 0.0867], ["Ge", 0.7539, 0.248, 0.0877], ["Ge", 0.5071, 0.4939, 0.0913], ["Ge", 0.749, 0.7514, 0.0886], ["Ge", 0.377, 0.1197, 0.0436], ["Ge", 0.381, 0.6112, 0.0468], ["Ge", 0.8822, 0.1156, 0.0459], ["Ge", 0.8726, 0.6221, 0.0454], ["Si", 0.1361, 0.3809, 0.0409], ["Si", 0.1427, 0.8759, 0.0359], ["Si", 0.6356, 0.3834, 0.0458], ["Si", 0.6352, 0.8757, 0.0407], ["Si", 0.2522, 0.0253, 0.9911], ["Si", 0.2859, 0.4819, 0.9974], ["Si", 0.783, 0.9817, 0.9992], ["Si", 0.7376, 0.5169, 0.9997], ["Ge", 0.0304, 0.2217, 0.0037], ["Ge", 0.985, 0.7578, 0.0003], ["Ge", 0.4899, 0.2743, 0.0068], ["Ge", 0.525, 0.7164, 0.004], ["La", 0.6722, 0.525, 0.5352], ["Zr", 0.1963, 0.2055, 0.6116], ["O", 0.7235, 0.793, 0.7047], ["O", 0.9328, 0.6051, 0.5034], ["La", 0.7919, 0.7442, 0.783], ["La", 0.0293, 0.4729, 0.9329], ["O", 0.3003, 0.3249, 0.5724], ["O", 0.7391, 0.0465, 0.9562], ["O", 0.7913, 0.9128, 0.5541], ["O", 0.0413, 0.3911, 0.4994], ["Zr", 0.3511, 0.6598, 0.906], ["O", 0.7711, 0.6745, 0.576], ["O", 0.4956, 0.5795, 0.8874], ["O", 0.0656, 0.5179, 0.8064], ["O", 0.3242, 0.0107, 0.9463], ["O", 0.6939, 0.5913, 0.8282], ["O", 0.6033, 0.9947, 0.614], ["O", 0.8897, 0.0833, 0.8606], ["O", 0.5653, 0.1134, 0.8848], ["Zr", 0.9081, 0.0994, 0.7953], ["O", 0.6147, 0.5153, 0.7035], ["O", 0.2909, 0.9607, 0.7233], ["O", 0.2102, 0.8157, 0.6361], ["O", 0.0103, 0.5477, 0.6695], ["La", 0.6358, 0.0621, 0.5434], ["O", 0.3926, 0.6249, 0.7093], ["O", 0.4975, 0.4691, 0.5704], ["Zr", 0.8677, 0.7551, 0.5318], ["Zr", 0.0433, 0.6791, 0.8434], ["Zr", 0.0423, 0.2038, 0.8812], ["La", 0.73, 0.8312, 0.6261], ["O", 0.4467, 0.0097, 0.4965], ["O", 0.2844, 0.2333, 0.7634], ["La", 0.3249, 0.7332, 0.7682], ["O", 0.546, 0.23, 0.9572], ["La", 0.7384, 0.6388, 0.8995], ["O", 0.7795, 0.9739, 0.7806], ["La", 0.3764, 0.2261, 0.9063], ["O", 0.9403, 0.5589, 0.8768], ["O", 0.0448, 0.231, 0.8183], ["O", 0.9114, 0.3288, 0.8852], ["O", 0.8758, 0.767, 0.8531], ["O", 0.849, 0.5654, 0.7544], ["Zr", 0.4535, 0.3241, 0.6069], ["Zr", 0.2573, 0.01, 0.5136], ["O", 0.7973, 0.4606, 0.9572], ["O", 0.2361, 0.6117, 0.5813], ["O", 0.199, 0.4605, 0.7336], ["O", 0.2434, 0.1653, 0.4824], ["La", 0.6311, 0.9778, 0.7315], ["O", 0.9675, 0.378, 0.7447], ["O", 0.1021, 0.821, 0.8777], ["O", 0.4487, 0.7548, 0.9571], ["O", 0.0292, 0.0658, 0.7485], ["O", 0.4293, 0.3369, 0.8491], ["La", 0.2336, 0.4024, 0.8193], ["La", 0.4275, 0.4165, 0.7295], ["O", 0.1824, 0.0701, 0.567], ["La", 0.5985, 0.1949, 0.8196], ["O", 0.2412, 0.9069, 0.8076], ["O", 0.673, 0.3624, 0.8642], ["O", 0.6023, 0.2348, 0.5886], ["La", 0.2345, 0.5783, 0.6624], ["La", 0.7403, 0.1609, 0.6388], ["O", 0.6612, 0.1716, 0.7036], ["O", 0.8631, 0.9909, 0.6391], ["O", 0.1407, 0.3532, 0.6484], ["La", 0.3219, 0.4859, 0.5289], ["O", 0.6251, 0.1433, 0.4678], ["La", 0.1029, 0.9164, 0.6992], ["O", 0.1578, 0.7032, 0.7192], ["La", 0.3951, 0.9504, 0.6347], ["La", 0.7414, 0.2535, 0.9234], ["O", 0.1025, 0.0439, 0.8995], ["La", 0.1094, 0.2567, 0.7193], ["Zr", 0.9119, 0.3144, 0.536], ["O", 0.5889, 0.3765, 0.7793], ["O", 0.023, 0.2593, 0.5845], ["Zr", 0.034, 0.5644, 0.7416], ["O", 0.3732, 0.8273, 0.8833], ["O", 0.1484, 0.125, 0.9859], ["O", 0.243, 0.823, 0.498], ["O", 0.5257, 0.7865, 0.7542], ["O", 0.2199, 0.6069, 0.8658], ["O", 0.3998, 0.413, 0.658], ["O", 0.1756, 0.3259, 0.8916], ["La", 0.8746, 0.416, 0.8213], ["O", 0.4003, 0.5368, 0.7962], ["O", 0.8814, 0.8578, 0.4673], ["Zr", 0.1997, 0.7808, 0.5741], ["O", 0.8285, 0.1558, 0.547], ["O", 0.8865, 0.8852, 0.9846], ["O", 0.0243, 0.8129, 0.5629], ["O", 0.641, 0.6163, 0.9817], ["O", 0.1632, 0.6029, 0.4745], ["O", 0.8713, 0.313, 0.6646], ["Zr", 0.5647, 0.6869, 0.7018], ["Zr", 0.5455, 0.4813, 0.8323], ["O", 0.3674, 0.3729, 0.4609], ["O", 0.1311, 0.0968, 0.6578], ["O", 0.2475, 0.5547, 0.9548], ["O", 0.7684, 0.3477, 0.4917], ["O", 0.9732, 0.2592, 0.9535], ["O", 0.0051, 0.7269, 0.7823], ["O", 0.3691, 0.1625, 0.6284], ["O", 0.7959, 0.2323, 0.788], ["O", 0.4889, 0.0552, 0.7783], ["O", 0.5073, 0.5426, 0.4888], ["La", 0.5459, 0.942, 0.9258], ["O", 0.3091, 0.0996, 0.8481], ["Zr", 0.3146, 0.0603, 0.7794], ["Zr", 0.2361, 0.9423, 0.8713], ["La", 0.918, 0.9104, 0.903], ["O", 0.9857, 0.6865, 0.9506], ["O", 0.0632, 0.0038, 0.4976], ["O", 0.7119, 0.7137, 0.4928], ["Zr", 0.9743, 0.4101, 0.6305], ["La", 0.7588, 0.3801, 0.7258], ["O", 0.7022, 0.8291, 0.911], ["La", 0.9707, 0.0231, 0.5748], ["O", 0.8566, 0.4306, 0.578], ["O", 0.3362, 0.8998, 0.5672], ["O", 0.3723, 0.3708, 0.9826], ["O", 0.5253, 0.784, 0.6507]]}, "structure_after_r2scan": {"lattice_angstrom": [[11.229, 0.0, 0.0], [0.0, 11.229, 0.0], [0.0, 0.0, 31.407]], "sites_fractional": [["Ge", 0.9841, 0.9682, 0.4477], ["Ge", 0.2616, 0.2614, 0.4389], ["Ge", 0.018, 0.517, 0.4636], ["Ge", 0.2182, 0.7337, 0.4491], ["Ge", 0.5082, 0.0342, 0.4443], ["Ge", 0.723, 0.2507, 0.4457], ["Ge", 0.4727, 0.481, 0.4385], ["Ge", 0.7586, 0.7615, 0.4416], ["Ge", 0.3707, 0.1261, 0.3952], ["Ge", 0.3645, 0.6326, 0.401], ["Ge", 0.8734, 0.1258, 0.4074], ["Ge", 0.8769, 0.6113, 0.405], ["Si", 0.1169, 0.388, 0.4049], ["Si", 0.115, 0.8655, 0.3999], ["Si", 0.6206, 0.3775, 0.3975], ["Si", 0.6233, 0.8869, 0.4034], ["Si", 0.244, 0.9916, 0.3573], ["Si", 0.2441, 0.4987, 0.3579], ["Si", 0.7504, 0.0035, 0.3591], ["Si", 0.7502, 0.5001, 0.3573], ["Ge", 0.002, 0.2534, 0.3604], ["Ge", 0.9925, 0.7413, 0.3567], ["Ge", 0.5013, 0.2508, 0.3541], ["Ge", 0.502, 0.7553, 0.3589], ["Ge", 0.1264, 0.1236, 0.3128], ["Ge", 0.3736, 0.3764, 0.3128], ["Ge", 0.1264, 0.6236, 0.3128], ["Ge", 0.3736, 0.8764, 0.3128], ["Ge", 0.6264, 0.1236, 0.3128], ["Ge", 0.8736, 0.3764, 0.3128], ["Ge", 0.6264, 0.6236, 0.3128], ["Ge", 0.8736, 0.8764, 0.3128], ["Ge", 0.0014, 0.9986, 0.2671], ["Ge", 0.2486, 0.2514, 0.2671], ["Ge", 0.0014, 0.4986, 0.2671], ["Ge", 0.2486, 0.7514, 0.2671], ["Ge", 0.5014, 0.9986, 0.2671], ["Ge", 0.7486, 0.2514, 0.2671], ["Ge", 0.5014, 0.4986, 0.2671], ["Ge", 0.7486, 0.7514, 0.2671], ["Ge", 0.3736, 0.1236, 0.2225], ["Ge", 0.3736, 0.6236, 0.2225], ["Ge", 0.8736, 0.1236, 0.2225], ["Ge", 0.8736, 0.6236, 0.2225], ["Si", 0.1264, 0.3764, 0.2225], ["Si", 0.1264, 0.8764, 0.2225], ["Si", 0.6264, 0.3764, 0.2225], ["Si", 0.6264, 0.8764, 0.2225], ["Si", 0.2486, 0.9986, 0.1788], ["Si", 0.2486, 0.4986, 0.1788], ["Si", 0.7486, 0.9986, 0.1788], ["Si", 0.7486, 0.4986, 0.1788], ["Ge", 0.0014, 0.2514, 0.1788], ["Ge", 0.0014, 0.7514, 0.1788], ["Ge", 0.5014, 0.2514, 0.1788], ["Ge", 0.5014, 0.7514, 0.1788], ["Ge", 0.1264, 0.1236, 0.1341], ["Ge", 0.3736, 0.3764, 0.1341], ["Ge", 0.1264, 0.6236, 0.1341], ["Ge", 0.3736, 0.8764, 0.1341], ["Ge", 0.6264, 0.1236, 0.1341], ["Ge", 0.8736, 0.3764, 0.1341], ["Ge", 0.6264, 0.6236, 0.1341], ["Ge", 0.8736, 0.8764, 0.1341], ["Ge", 0.0088, 0.9919, 0.0872], ["Ge", 0.2502, 0.2507, 0.0886], ["Ge", 0.0011, 0.4999, 0.088], ["Ge", 0.2478, 0.7531, 0.0861], ["Ge", 0.5037, 0.997, 0.0874], ["Ge", 0.7512, 0.2499, 0.0883], ["Ge", 0.5048, 0.4957, 0.0916], ["Ge", 0.7474, 0.7527, 0.0884], ["Ge", 0.3743, 0.1211, 0.044], ["Ge", 0.3752, 0.6126, 0.0479], ["Ge", 0.8754, 0.1171, 0.0456], ["Ge", 0.8701, 0.6237, 0.0442], ["Si", 0.131, 0.381, 0.0438], ["Si", 0.1355, 0.8787, 0.0355], ["Si", 0.6311, 0.383, 0.0455], ["Si", 0.6296, 0.8774, 0.0407], ["Si", 0.2415, 0.033, 0.9926], ["Si", 0.278, 0.4792, 0.0006], ["Si", 0.7749, 0.9848, 0.9982], ["Si", 0.7293, 0.5213, 0.0001], ["Ge", 0.0225, 0.2295, 0.0053], ["Ge", 0.9791, 0.7615, 0.9984], ["Ge", 0.4856, 0.2741, 0.0056], ["Ge", 0.5156, 0.7191, 0.0046], ["La", 0.6643, 0.516, 0.5361], ["Zr", 0.185, 0.2052, 0.6087], ["O", 0.698, 0.7944, 0.7042], ["O", 0.9342, 0.6016, 0.5021], ["La", 0.7672, 0.7409, 0.7817], ["La", 0.0291, 0.475, 0.9274], ["O", 0.2925, 0.3208, 0.5703], ["O", 0.7322, 0.0501, 0.955], ["O", 0.7811, 0.9038, 0.5538], ["O", 0.0295, 0.382, 0.4949], ["Zr", 0.3256, 0.6572, 0.9087], ["O", 0.7677, 0.6657, 0.5758], ["O", 0.4662, 0.5752, 0.8871], ["O", 0.0514, 0.5199, 0.8044], ["O", 0.3102, 0.0181, 0.9475], ["O", 0.6619, 0.5942, 0.8269], ["O", 0.5996, 0.9886, 0.6147], ["O", 0.8821, 0.0769, 0.8561], ["O", 0.5076, 0.0986, 0.8813], ["Zr", 0.8869, 0.0972, 0.7915], ["O", 0.5943, 0.5181, 0.703], ["O", 0.2636, 0.9587, 0.7248], ["O", 0.1969, 0.8199, 0.6323], ["O", 0.9862, 0.543, 0.6669], ["La", 0.6301, 0.0544, 0.5425], ["O", 0.3684, 0.6232, 0.7058], ["O", 0.4902, 0.4627, 0.5703], ["Zr", 0.8612, 0.7464, 0.531], ["Zr", 0.017, 0.6784, 0.842], ["Zr", 0.0362, 0.1932, 0.8766], ["La", 0.7214, 0.8224, 0.6259], ["O", 0.4429, 0.0025, 0.4945], ["O", 0.2609, 0.2356, 0.7608], ["La", 0.2941, 0.7373, 0.7637], ["O", 0.5372, 0.2325, 0.9552], ["La", 0.7159, 0.6349, 0.8972], ["O", 0.7569, 0.9728, 0.7788], ["La", 0.3565, 0.2271, 0.907], ["O", 0.9165, 0.554, 0.875], ["O", 0.0246, 0.2339, 0.8138], ["O", 0.9057, 0.3181, 0.884], ["O", 0.8493, 0.7606, 0.852], ["O", 0.8265, 0.564, 0.7528], ["Zr", 0.4456, 0.3156, 0.6058], ["Zr", 0.2516, 0.0081, 0.5121], ["O", 0.7836, 0.4669, 0.9564], ["O", 0.2278, 0.6105, 0.5791], ["O", 0.1751, 0.4621, 0.7294], ["O", 0.2452, 0.1668, 0.483], ["La", 0.6037, 0.98, 0.7316], ["O", 0.9444, 0.3785, 0.7437], ["O", 0.0724, 0.8312, 0.8693], ["O", 0.435, 0.7515, 0.9582], ["O", 0.0058, 0.0655, 0.7442], ["O", 0.4105, 0.3319, 0.8479], ["La", 0.2114, 0.3898, 0.8165], ["La", 0.4061, 0.4164, 0.7282], ["O", 0.1733, 0.065, 0.5655], ["La", 0.5791, 0.1966, 0.8211], ["O", 0.2397, 0.9033, 0.8094], ["O", 0.6593, 0.3611, 0.8657], ["O", 0.5983, 0.2279, 0.588], ["La", 0.2104, 0.574, 0.6599], ["La", 0.7371, 0.1495, 0.6384], ["O", 0.6482, 0.1685, 0.7005], ["O", 0.8667, 0.976, 0.6388], ["O", 0.1258, 0.3563, 0.6435], ["La", 0.317, 0.4831, 0.5283], ["O", 0.6191, 0.1394, 0.4664], ["La", 0.0773, 0.9218, 0.6926], ["O", 0.1273, 0.7042, 0.7148], ["La", 0.3849, 0.9456, 0.632], ["La", 0.7406, 0.2683, 0.9259], ["O", 0.0765, 0.0384, 0.9059], ["La", 0.0865, 0.2603, 0.7163], ["Zr", 0.9038, 0.3054, 0.5322], ["O", 0.5655, 0.3755, 0.7787], ["O", 0.0094, 0.2505, 0.5819], ["Zr", 0.0104, 0.5651, 0.74], ["O", 0.3414, 0.8265, 0.8886], ["O", 0.1445, 0.1384, 0.9875], ["O", 0.2362, 0.8192, 0.4966], ["O", 0.4936, 0.7928, 0.7498], ["O", 0.1813, 0.6045, 0.8742], ["O", 0.3868, 0.3989, 0.6568], ["O", 0.1594, 0.3258, 0.8898], ["La", 0.8605, 0.4076, 0.8203], ["O", 0.3735, 0.5364, 0.7958], ["O", 0.8779, 0.8556, 0.4666], ["Zr", 0.1931, 0.7792, 0.5708], ["O", 0.8218, 0.1447, 0.5401], ["O", 0.8777, 0.8875, 0.9845], ["O", 0.0178, 0.8094, 0.5596], ["O", 0.6317, 0.6202, 0.9833], ["O", 0.1623, 0.5963, 0.472], ["O", 0.8584, 0.3092, 0.6631], ["Zr", 0.5403, 0.6877, 0.6994], ["Zr", 0.5171, 0.4819, 0.8311], ["O", 0.368, 0.3695, 0.4595], ["O", 0.1184, 0.1027, 0.656], ["O", 0.2344, 0.5519, 0.9588], ["O", 0.7568, 0.344, 0.4902], ["O", 0.963, 0.2745, 0.9566], ["O", 0.9816, 0.7258, 0.7806], ["O", 0.3582, 0.1542, 0.6241], ["O", 0.7738, 0.2305, 0.7861], ["O", 0.4624, 0.0652, 0.7785], ["O", 0.5024, 0.5387, 0.489], ["La", 0.5234, 0.9384, 0.9256], ["O", 0.2405, 0.1123, 0.8469], ["Zr", 0.2879, 0.0605, 0.7789], ["Zr", 0.2101, 0.9433, 0.8722], ["La", 0.8928, 0.9103, 0.9016], ["O", 0.9821, 0.6958, 0.948], ["O", 0.0617, 0.0029, 0.4946], ["O", 0.7095, 0.7063, 0.4912], ["Zr", 0.9565, 0.4072, 0.6272], ["La", 0.7374, 0.3783, 0.7238], ["O", 0.6822, 0.8267, 0.9114], ["La", 0.9626, 0.0166, 0.5717], ["O", 0.8432, 0.4208, 0.5742], ["O", 0.3317, 0.8983, 0.5644], ["O", 0.3653, 0.371, 0.9843], ["O", 0.5115, 0.7743, 0.6455]]}, "definitions": "The barrier for holes is the channel's valence edge less the insulator's, and that for electrons is the insulator's conduction edge less the channel's. By our own rule, the glass's valence edge passes over one filled level for every 20 anions, which in oxides usually puts it 0.2 to 0.7 eV under the highest, and with nitrogen can put it further. Its conduction edge passes over up to as many empty levels that are spread over fewer than ten atoms.", "run_times": ["r²SCAN and HSE06 on the channel's crystal in our DFT code (8 atoms): 227 s on 16 vCPUs (AMD EPYC).", "melt, quench and vibrations of the glass with PET-MAD, 6 runs (100 atoms): 2,197 to 2,716 s each on 4 vCPUs (AMD EPYC).", "r²SCAN relaxation of the glass in our DFT code, 6 runs (100 atoms): 167 to 1,066 s each on 16 vCPUs (AMD EPYC, Intel Xeon).", "levels of the glass in our DFT code, once with HSE06 and twice with dielectric-dependent PBE0, 6 runs (100 atoms): 274 to 711 s each on 16 vCPUs (AMD EPYC, Intel Xeon).", "melt and quench of the insulator on the channel with PET-MAD, 10 runs (212 atoms): 461 to 1,265 s each on 16 vCPUs (AMD EPYC, Intel Xeon).", "r²SCAN relaxation of the stack in our DFT code, 10 runs (212 atoms): 205 to 737 s each on 16 vCPUs (AMD EPYC, Intel Xeon)."]}